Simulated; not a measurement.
{"formula": "Tl4SnTe3", "space_group": "I4/mcm", "property": "refractive index and optical absorption", "method": {"name": "r²SCAN+rVV10 by independent particles, moved to HSE06's gap, without excitons, local fields, phonons or spin–orbit coupling", "program": "dft", "known_error": "In our test on PbTe, whose gap spin–orbit coupling nearly closes, this method falsely made it a solar cell of 28% efficiency."}, "notes": ["If p, d or f levels of Tl and Te form a band edge, spin–orbit coupling mixes them, which can brighten a weak or forbidden transition, though not one that parity forbids, and can shrink the spread between polarisations.", "The remaining notes are on the crystal's structure and ground state.", "The ground state's two gaps alone don't show whether spin–orbit coupling has inverted the bands.", "With spin–orbit coupling a gap in r²SCAN+rVV10 is usually too narrow, unless the bands are inverted, so it needn't be nearer the real one than the gap without."], "caution": "Some of these results are doubtful; see the notes after them.", "values": {"refractive_index_at_long_wavelengths": 4.85, "electronic_permittivity": 23.5, "refractive_index_at_589_nm": 5.71, "refractive_index_at_589_nm_by_polarisation": {"across c": 5.86, "along c": 5.4}, "birefringence_at_long_wavelengths": 0.347, "birefringence_at_589_nm": 0.458, "abbe_number": null, "onset_of_direct_absorption_at_1_per_μm_eV": 0.69, "onset_above_band_gap_eV": 0.48, "onset_of_direct_absorption_at_10_per_μm_eV": 1.0, "direct_absorption_at_589_nm_per_μm": 64, "efficiency_of_an_ideal_solar_cell_0.5_μm_thick_by_direct_absorption_percent": 1.6}, "structure": {"cell": {"a": 8.823, "c": 13.042}, "sites": [["Tl", "16l", 0.1456, 0.6456, 0.1608], ["Sn", "4c", 0, 0, 0], ["Te", "4a", 0, 0, 0.25], ["Te", "8h", 0.3341, 0.8341, 0]], "relaxed_in": "r²SCAN+rVV10", "starting_structure": "a calculated one from the Materials Project"}, "ground_state": {"method": "r²SCAN+rVV10", "program": "dft", "energy_above_hull_meV_per_atom": 5, "magnetic_order": "none"}, "notes_on_the_results": {"notes": ["Spin–orbit coupling takes much of HSE06's gap, so this spectrum, which lacks it, may be far from the real one.", "Every transition is moved up by 0.01 eV, which makes the least direct gap 0.22 eV, as in HSE06. That is also its band gap.", "The transition across r²SCAN+rVV10's least direct gap, at Γ, is forbidden or nearly so: its Kane energy 2|p|²/m is under 0.01 eV. The first transition at that point whose mean Kane energy is 1 eV or more lies 0.18 eV higher.", "Direct absorption that is under 1 per μm, but can still matter in a thick piece, begins at the least direct gap of 0.22 eV.", "Some polarisation reaches 1 per μm at 0.51 eV, and at 0.72 eV all of them do, a spread of 0.22 eV. By axis, it is first reached at 0.72 eV across c and 0.51 eV along c.", "Up to 7 eV, the mean ε₂, smoothed, has a peak of 37 at 2.4 eV.", "Light of 589 nm lies above the direct gap, so the index there is the real part of a complex one, which we haven't tested and which can change fast with the wavelength. The mean index doesn't rise from 656 nm to 486, where it is 5.92 and 4.30, so it has no Abbe number.", "Sunlight (AM1.5G) offers 69.0 mA/cm² above the band gap of 0.22 eV, of which a film 500 nm thick on a mirror, with no reflection at its front, absorbs 61.7. With only the radiative loss of a perfect absorber with that gap, a film's efficiency would be 1.6%.", "Spin–orbit coupling, which is left out, narrows the least direct gap by 0.16 eV, and may move the onsets by as much. A solar cell's efficiency could be far from this one.", "Spin–orbit coupling may invert these bands, which would make this spectrum's edge false.", "The onsets share the error of HSE06's gap. In our tests on 27 semiconductors to which it gave under 1 eV, HSE06 missed the measured gap by 0.2 eV on average.", "The remaining notes are on the crystal's structure and ground state.", "The crystal lies 5 meV per atom above another structure of this formula, one from our own calculations in space group Cc.", "In r²SCAN+rVV10, a gap as narrow as this crystal's is often half the real one, or less."]}, "run_times": {"this_property": ["HSE06 single point with band energies, 3 runs (16 atoms, 3×3×3 k-mesh): from 44 s (bands at 3 k-points) to 56 s (bands at 5 k-points) on 16 vCPUs (AMD EPYC), summing to 2.5 min.", "r²SCAN+rVV10 single point with independent-particle optics, 2 runs (16 atoms, 75 k-points): 48 s (1 k-point for the optics, 22 empty bands) and 19 min (88 empty bands) on 4 vCPUs (AMD EPYC).", "Together these used 2.0 vCPU-hours."]}}